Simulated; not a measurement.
{"formula": "Hf2MnPt", "space_group": "P4/mmm", "property": "plasma frequency and Fermi velocity", "method": {"name": "r²SCAN", "program": "The DFT code and BoltzTraP2 26.3.1", "known_error": "In our tests on 28 metals, its plasma frequencies missed the measured ones by 13% in the median and were mostly too high, most of all in the magnets Fe and FeSn, at 1.7 and 2.6 times the measured."}, "notes": ["BoltzTraP2 interpolated the bands from 640 irreducible k-points. The sums over the Fermi surface are at 300 K, without spin–orbit coupling. The plasma frequency is Drude's, unscreened. All electrons are taken to have one mean free path λ, which isn't calculated. Correlations that make electrons heavier are left out.", "These are the figures of the magnetic order that is given, and can change much with that order.", "The remaining notes are on the crystal's structure and ground state.", "r²SCAN can give a metal moments that are too large, or that the real one lacks, and can choose the wrong order."], "structure": {"cell": {"a": 4.651, "c": 3.289}, "sites": [["Hf", "2e", 0, 0.5, 0.5], ["Mn", "1a", 0, 0, 0], ["Pt", "1c", 0.5, 0.5, 0]], "relaxed_in": "r²SCAN", "starting_structure": "a calculated one from the Alexandria database"}, "values": {"plasma_frequency_eV": 5.45, "rms_fermi_velocity_1e5_m_per_s": 5.0, "resistivity_times_mean_free_path_1e-16_ohm_m2": 9.0, "lowest_plasma_frequency_eV": 5.01, "highest_plasma_frequency_eV": 6.23, "resistivity_times_mean_free_path_along_best_axis_1e-16_ohm_m2": 7.05, "resistivity_times_mean_free_path_along_worst_axis_1e-16_ohm_m2": 10.5, "spin_polarisation_of_current_percent": 27}, "ground_state": {"method": "r²SCAN", "program": "dft", "energy_above_hull_meV_per_atom": 155, "magnetic_order": "ferromagnetic"}, "notes_on_the_results": {"notes": ["The plasma frequency is 5.01 eV in the ab plane and 6.23 along c, with a root mean square of 5.45.", "The resistivity times λ is 10.5 × 10⁻¹⁶ Ω m² in the ab plane and 7.05 along c, with a harmonic mean of 9.00.", "The mean plasma frequency is 4.34 eV for the majority spin and 3.29 eV for the minority spin, which add in squares. In these sums the two spins have 0.36 and 0.45 states per eV and atom, with root-mean-square velocities of 5.99 and 4.05 × 10⁵ m/s. With one relaxation time, the current's spin polarisation is 27%, in favour of the majority spin."]}, "run_times": {"this_property": ["r²SCAN single point with band energies (4 atoms, 2,744 k-points, bands at 110 k-points, spin-polarised): 73 s on 4 vCPUs (Intel Xeon).", "r²SCAN single point with band energies, 4 runs (4 atoms, 2,744 k-points, spin-polarised): from 19 s (bands at 640 k-points) to 32 s (bands at 320 k-points) on 16 vCPUs (Intel Xeon), summing to 93 s.", "BoltzTraP2, band interpolation and Boltzmann transport, 3 runs (4 atoms, 10 bands): from 14 s (110 irreducible k-points) to 19 s (640 irreducible k-points) on 4 vCPUs (Intel Xeon), summing to 49 s.", "Together these used 33 vCPU-minutes."]}}